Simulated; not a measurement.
{"formula": "SrY2Si3O10", "space_group": "P2_1/m", "property": "spin–orbit splittings at the band edges", "method": {"name": "r²SCAN with spin–orbit coupling", "program": "dft", "known_error": "In our tests on 11 semiconductors with no atom heavier than tellurium, r²SCAN's split-off energies were typically 5% under the measured ones (in Carrier and Wei, arXiv:cond-mat/0403409), while its gaps are usually too narrow, and its spin splittings have had only one test against measurement (Sakano et al., arXiv:1205.3005)."}, "notes": ["The bands, and so the gap, were made self-consistent with spin–orbit coupling, with no atom moved.", "The crystal has an inversion, which with time reversal keeps every level twofold, so no band's spins are split.", "Coordinates of k are in the reciprocal axes of the conventional cell.", "The remaining notes are on the crystal's structure and ground state.", "The gap in r²SCAN is typically 20 to 30% too narrow, by our tests."], "caution": "The crystal's structure or ground state is in some doubt; see the notes after the results.", "structure": {"cell": {"a": 5.432, "b": 11.851, "c": 6.819, "beta": 105.75}, "sites": [["Sr", "2e", 0.2293, 0.25, 0.5149], ["Y", "4f", 0.171, 0.5967, 0.184], ["Si", "2e", 0.4092, 0.25, 0.0275], ["Si", "4f", 0.3005, 0.5596, 0.7028], ["O", "2e", 0.1203, 0.25, 0.878], ["O", "2e", 0.6171, 0.25, 0.8968], ["O", "4f", 0.1156, 0.5465, 0.8548], ["O", "4f", 0.1476, 0.6243, 0.4987], ["O", "4f", 0.4213, 0.0605, 0.6696], ["O", "4f", 0.4465, 0.1396, 0.1791]], "relaxed_in": "r²SCAN", "starting_structure": "a guess, made by putting other elements into a known structure and scaling its cell"}, "values": {"r²SCAN_gap_without_the_coupling_eV": 5.4, "r²SCAN_gap_with_the_coupling_eV": 5.4, "valence_top_at": "zone-boundary point k = (0, 0, 0.5)", "conduction_bottom_at": "Γ", "valence_spin_splitting_meV": 0, "valence_spin_splitting_coefficient_α_eV_Å": 0, "conduction_spin_splitting_meV": 0, "conduction_spin_splitting_coefficient_α_eV_Å": 0}, "ground_state": {"method": "r²SCAN", "program": "dft", "energy_above_hull_meV_per_atom": 9, "magnetic_order": "none"}, "notes_on_the_results": {"notes": ["Without the coupling, neither edge is a threefold level that lies clear of the other bands, so no split-off energy is given.", "The remaining notes are on the crystal's structure and ground state.", "The crystal lies 9 meV per atom above another structure of this formula, a measured one (COD 9016530) in space group P-1."]}, "run_times": {"this_property": ["r²SCAN+SOC single point with band energies (32 atoms, 24 k-points, with a search for the band edges over many further k-points): 28 s on 16 vCPUs (AMD EPYC)."]}}